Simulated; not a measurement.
{"formula": "AgSbO3", "space_group": "Fd-3m", "property": "the gap and the moments in a hybrid functional", "method": {"name": "a hybrid functional, starting from the crystal as relaxed in r²SCAN", "program": "dft", "settings": {"hybrid": "PBE0"}, "run_in": "PBE0", "as_run": ["The DFT code calculated the crystal as relaxed in r²SCAN, with no atom moved, in PBE0, which has 25% exact exchange at every range, with the rest of exchange and correlation from PBE."], "in_general": "Bands and any moments are made self-consistent in the hybrid from the ground state's magnetic order, with atoms held and without spin–orbit coupling. The less a crystal screens, the more exact exchange it needs. In our tests against 125 nonmagnetic solids' measured gaps, HSE06 was mostly nearer where PBE0 gave under 5 eV, which averaged 0.5 too wide. PBE0 was nearer above. Beyond 6.5 eV both fell short. The DFT code gives the levels and the moments, and our own scripts find the band edges among them."}, "notes": ["The DFT code calculated the crystal as relaxed in r²SCAN, with no atom moved, in PBE0, which has 25% exact exchange at every range, with the rest of exchange and correlation from PBE."], "values": {"band_gap_by_PBE0_in_eV": 2.83}, "structure": {"origin_choice": 2, "cell": {"a": 10.285}, "sites": [["Ag", "16c", 0, 0, 0], ["Sb", "16d", 0.5, 0.5, 0.5], ["O", "48f", 0.4257, 0.125, 0.125]], "relaxed_in": "r²SCAN", "starting_structure": "a measured one from the Crystallography Open Database"}, "notes_on_the_results": {"notes": ["Band gap (PBE0): 2.83 eV, indirect, from L to Γ. The least direct gap is 2.84 eV, at Γ. r²SCAN's own gap is 0.95 eV, and direct."]}, "run_times": {"this_calculation": ["PBE0 single point (20 atoms, 4×4×4 k-mesh): 21 s on 16 vCPUs (AMD EPYC).", "PBE0 single point with band energies (20 atoms, 4×4×4 k-mesh, bands at 1 k-point): 42 s on 16 vCPUs (AMD EPYC).", "Together these used 17 vCPU-minutes."]}}